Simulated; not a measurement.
{"material": "Sc₃In on ZnO(000-1)", "family": "contacts to zinc oxide and gallium oxide", "design": {"semiconductor": "ZnO", "face": "(000-1)", "contact": "Sc3In"}, "name": "Sc₃In on ZnO(000-1)", "semiconductor": "ZnO", "semiconductor_face": "(000-1)", "contact": "Sc3In", "contact_structure": "relaxed from COD 2310365", "contact_space_group": "P6_3/mmc", "spin": "none, so any magnetic order is left out", "terminating_element": null, "segregated_element": null, "method": "Periodic cells of alternating semiconductor and contact, each with two interfaces and its own orientation of the contact, which takes the strain. The learned potential PET-MAD chose each cell's endings and arrangement. Our DFT code then relaxed all but the semiconductor's middle in r²SCAN (PAW, 480 eV). A barrier joins r²SCAN's Fermi level to the bulk's HSE06 band edges through the electrostatic potential in that middle, with spin–orbit coupling in the valence edge. It is the named face's, and the interface energy is the mean of that face's and the opposite one's. The interface energy is against the bulk semiconductor and the strained contact, whose strain energy is the learned potential's, at the chemical potentials given, which are in the middle of any range that is left free, and against the pure element for any added atoms. That with no reservoir has each cell at the potentials that favour it least, of those that the two crystals allow. A relaxation has settled once its forces are under 0.12 eV/Å and the next step promises under 0.03 eV, or once they are under 0.35 eV/Å and two steps have gained under 0.03 eV.", "check_against_measurements": {"summary": "This method failed its comparison with measurements on such contacts. Against published electron barriers of 28 contacts on ZnO and β-Ga₂O₃, it was 0.57 eV off (root mean square), and 0.28 eV too low on average. The difference between two contacts was 0.75 eV off, which is worse than the 0.25 eV of predicting none, as it makes barriers vary with the metal far more than measured ones do. Compounds and interface energies are unchecked. That comparison came before the search was made to favour stoichiometric faces, and a rerun of most of its cases was still worse than predicting none. The calculated gaps of ZnO and β-Ga₂O₃ are only 2.50 and 4.19 eV, against a measured 3.35 (as quoted in Allen's thesis, University of Canterbury, 2008) and 4.88 (as quoted by Mock et al., Physical Review B 96, 245205, 2017), so hole barriers are probably too low. So these values are this method's, and aren't known to be a real contact's.", "properties": {}}, "notes": ["on this polar face the barrier is rough, as the potential's slope in the semiconductor's middle is followed in a straight line to the face", "every interface is clean and at 0 K; the search lets the outer 3 to 4 Å of each crystal mix, which for a reactive metal can take up most or all of the contact, as that may be only 11 Å thick", "the search is short and can miss the lowest arrangement, and the barriers have no image lowering or band bending", "the k-mesh is shifted to leave out the zone's centre, so states at a band's very edge aren't sampled; a negative barrier means that the Fermi level lies in the band, and its size is rough", "VASP supplied the band edges' small steps from the k-mesh to the true extrema, and the spin–orbit shift", "in choosing the cells, any more or less O than a stoichiometric face has was priced at whichever end of the semiconductor's range of chemical potentials favours it least", "the search could add or remove outer atoms, so the element that meets the contact needn't be the one that usually ends this face"], "caution": "Some of these results are doubtful; see the notes after them.", "electron_barrier_eV": -0.38, "hole_barrier_eV": 2.88, "hse06_band_gap_eV": 2.5, "interface_energy_J_per_m2": -7.76, "interface_energy_with_no_reservoir_J_per_m2": -4.97, "values_are": "means over the cells", "cells_without_a_result": 0, "barrier_standard_error_eV": 0.27, "barrier_standard_error_is": "from the 0.27 eV by which such a contact's cells usually scatter", "chemical_potentials_against_the_elements_eV": {"Zn": -1.64, "O": -1.64, "Sc": -0.24, "In": -0.73}, "cells": [{"contact_face": "(0001)", "contact_strains_percent": [0.7, 0.7], "area_angstrom2": 36.3, "formula": "In4O43Sc17Zn36", "electron_barrier_eV": -0.38, "hole_barrier_eV": 2.88, "interface_energy_J_per_m2": -7.76, "rough_electron_barrier_at_the_opposite_face_eV": 0.36, "depth_of_the_deepest_atom_whose_bonding_differs_from_the_bulks_angstrom": 5.5, "k_mesh": [6, 6, 1], "largest_force_eV_per_angstrom": 0.099, "relaxation_settled": true, "thickest_mixed_layer_angstrom": 3.6, "contact_atoms": 21, "contact_atoms_over_3.6_angstrom_from_the_semiconductors": 5, "structure_from_the_learned_potential": {"lattice_angstrom": [[6.478, 0.0, 0.0], [3.239, 5.61, 0.0], [0.43, 0.501, 40.076]], "species": ["In", "Sc", "O", "O", "Sc", "Sc", "O", "O", "O", "Sc", "O", "Sc", "Zn", "O", "O", "O", "Zn", "O", "Zn", "Zn", "O", "Zn", "O", "O", "O", "Zn", "Zn", "Zn", "Zn", "Zn", "Zn", "Zn", "O", "O", "O", "O", "Zn", "Zn", "Zn", "Zn", "O", "O", "O", "O", "Zn", "Zn", "Zn", "Zn", "O", "O", "O", "O", "Zn", "Zn", "Zn", "Zn", "O", "O", "O", "O", "Zn", "Zn", "Zn", "Zn", "O", "O", "O", "O", "Zn", "Zn", "Zn", "Zn", "O", "O", "O", "O", "Zn", "Zn", "Zn", "Zn", "Sc", "Sc", "O", "Sc", "O", "O", "O", "O", "Sc", "Sc", "Sc", "In", "In", "Sc", "Sc", "Sc", "In", "Sc", "Sc", "Sc"], "cartesian_positions_angstrom": [[6.18, 2.386, -17.031], [2.992, 2.501, -15.807], [2.937, 4.438, -15.766], [3.006, 0.441, -16.322], [1.284, -0.067, -15.094], [4.617, -0.096, -14.98], [4.256, 1.907, -14.221], [8.13, 1.95, -14.274], [6.236, 0.324, -13.739], [6.192, 2.485, -13.702], [6.153, 4.719, -14.028], [2.895, 1.318, -12.726], [6.212, -0.549, -11.936], [4.412, 0.35, -11.602], [2.95, 3.04, -11.558], [6.264, 2.908, -11.635], [6.217, 4.771, -10.864], [1.482, 0.386, -11.446], [7.803, 2.196, -10.536], [4.653, 2.161, -10.763], [6.261, 4.753, -8.962], [1.702, 0.291, -7.941], [4.558, 2.086, -8.889], [7.926, 2.212, -8.593], [9.55, 5.116, -7.641], [4.426, 0.282, -7.968], [6.128, 3.017, -7.921], [3.141, 3.19, -8.052], [-0.069, -0.068, -5.589], [1.566, 2.81, -5.237], [3.24, 0.126, -5.743], [4.98, 2.82, -5.708], [4.883, 0.96, -4.906], [6.5, 3.866, -4.872], [1.551, 0.913, -4.95], [3.275, 3.667, -4.964], [4.858, 0.935, -2.929], [6.478, 3.74, -2.929], [1.619, 0.935, -2.929], [3.239, 3.74, -2.929], [0.0, 0.0, -2.296], [1.619, 2.805, -2.296], [3.239, 0.0, -2.296], [4.858, 2.805, -2.296], [0.0, 0.0, -0.316], [1.619, 2.805, -0.316], [3.239, 0.0, -0.316], [4.858, 2.805, -0.316], [4.858, 0.935, 0.316], [6.478, 3.74, 0.316], [1.619, 0.935, 0.316], [3.239, 3.74, 0.316], [4.858, 0.935, 2.296], [6.478, 3.74, 2.296], [1.619, 0.935, 2.296], [3.239, 3.74, 2.296], [0.0, 0.0, 2.929], [1.619, 2.805, 2.929], [3.239, 0.0, 2.929], [4.858, 2.805, 2.929], [-0.005, -0.004, 4.894], [1.613, 2.805, 4.902], [3.238, -0.002, 4.889], [4.866, 2.794, 4.898], [4.854, 0.925, 5.559], [6.474, 3.748, 5.553], [1.618, 0.928, 5.536], [3.245, 3.735, 5.528], [1.626, 0.912, 7.488], [3.268, 3.719, 7.481], [4.837, 0.902, 7.518], [6.463, 3.781, 7.514], [8.095, 2.802, 8.052], [3.238, 5.587, 8.143], [4.877, 2.784, 8.135], [3.22, 0.016, 8.254], [8.099, 2.848, 9.998], [0.149, -0.026, 10.085], [4.927, 2.595, 10.104], [3.15, 0.159, 10.281], [3.199, 2.458, 12.405], [6.815, 3.65, 12.469], [8.724, 4.22, 12.869], [3.78, 5.502, 12.884], [1.163, 1.872, 13.042], [4.809, 3.728, 13.056], [3.519, 1.715, 14.38], [6.752, 3.966, 14.704], [4.965, 3.039, 15.097], [1.731, 2.617, 15.083], [3.645, 0.111, 15.703], [0.25, 0.135, 16.0], [6.695, 3.617, 18.087], [1.916, 0.731, 18.529], [3.406, 3.528, 17.887], [5.07, 0.779, 18.577], [0.24, 0.54, 21.092], [1.826, 3.411, 20.661], [3.482, 0.663, 21.785], [5.037, 3.468, 20.634]]}, "structure_relaxed_in_r2scan": {"lattice_angstrom": [[6.478, 0.0, 0.0], [3.239, 5.61, 0.0], [0.414, 0.404, 40.083]], "species": ["In", "Sc", "O", "O", "Sc", "Sc", "O", "O", "O", "Sc", "O", "Sc", "Zn", "O", "O", "O", "Zn", "O", "Zn", "Zn", "O", "Zn", "O", "O", "O", "Zn", "Zn", "Zn", "Zn", "Zn", "Zn", "Zn", "O", "O", "O", "O", "Zn", "Zn", "Zn", "Zn", "O", "O", "O", "O", "Zn", "Zn", "Zn", "Zn", "O", "O", "O", "O", "Zn", "Zn", "Zn", "Zn", "O", "O", "O", "O", "Zn", "Zn", "Zn", "Zn", "O", "O", "O", "O", "Zn", "Zn", "Zn", "Zn", "O", "O", "O", "O", "Zn", "Zn", "Zn", "Zn", "Sc", "Sc", "O", "Sc", "O", "O", "O", "O", "Sc", "Sc", "Sc", "In", "In", "Sc", "Sc", "Sc", "In", "Sc", "Sc", "Sc"], "cartesian_positions_angstrom": [[6.182, 2.378, -17.105], [3.019, 2.46, -15.812], [2.936, 4.398, -15.747], [3.024, 0.419, -16.341], [1.302, -0.123, -15.103], [4.626, -0.135, -14.992], [4.266, 1.892, -14.245], [8.137, 1.924, -14.326], [6.249, 0.312, -13.766], [6.2, 2.472, -13.726], [6.16, 4.655, -14.075], [2.904, 1.362, -12.728], [6.224, -0.523, -11.949], [4.414, 0.365, -11.654], [2.966, 3.064, -11.596], [6.278, 2.9, -11.685], [6.232, 4.777, -10.88], [1.496, 0.402, -11.49], [7.799, 2.203, -10.534], [4.688, 2.161, -10.767], [6.292, 4.707, -8.994], [1.777, 0.303, -7.902], [4.578, 2.07, -8.91], [7.968, 2.217, -8.628], [9.566, 5.117, -7.664], [4.421, 0.283, -7.969], [6.156, 2.998, -7.906], [3.184, 3.203, -8.073], [-0.075, -0.073, -5.603], [1.537, 2.811, -5.274], [3.219, 0.135, -5.73], [4.989, 2.808, -5.716], [4.874, 0.954, -4.896], [6.493, 3.898, -4.856], [1.524, 0.921, -4.912], [3.257, 3.659, -4.955], [4.858, 0.935, -2.929], [6.478, 3.74, -2.929], [1.619, 0.935, -2.929], [3.239, 3.74, -2.929], [0.0, 0.0, -2.296], [1.619, 2.805, -2.296], [3.239, 0.0, -2.296], [4.858, 2.805, -2.296], [0.0, 0.0, -0.316], [1.619, 2.805, -0.316], [3.239, 0.0, -0.316], [4.858, 2.805, -0.316], [4.858, 0.935, 0.316], [6.478, 3.74, 0.316], [1.619, 0.935, 0.316], [3.239, 3.74, 0.316], [4.858, 0.935, 2.296], [6.478, 3.74, 2.296], [1.619, 0.935, 2.296], [3.239, 3.74, 2.296], [0.0, 0.0, 2.929], [1.619, 2.805, 2.929], [3.239, 0.0, 2.929], [4.858, 2.805, 2.929], [0.0, -0.014, 4.903], [1.619, 2.807, 4.91], [3.242, 0.0, 4.891], [4.872, 2.787, 4.903], [4.858, 0.917, 5.559], [6.475, 3.748, 5.549], [1.621, 0.926, 5.53], [3.254, 3.724, 5.534], [1.624, 0.917, 7.493], [3.291, 3.689, 7.505], [4.849, 0.882, 7.533], [6.464, 3.788, 7.521], [8.095, 2.807, 8.04], [3.253, 5.565, 8.122], [4.904, 2.757, 8.153], [3.218, 0.021, 8.256], [8.025, 2.873, 9.98], [0.193, -0.132, 10.078], [5.14, 2.551, 10.116], [3.057, 0.182, 10.289], [3.201, 2.526, 12.344], [6.785, 3.664, 12.436], [8.709, 4.248, 12.885], [3.767, 5.545, 12.857], [1.176, 1.898, 13.041], [4.794, 3.777, 13.065], [3.542, 1.754, 14.334], [6.747, 4.002, 14.681], [4.948, 3.087, 15.047], [1.722, 2.629, 14.983], [3.669, 0.149, 15.638], [0.257, 0.192, 15.96], [6.683, 3.643, 18.061], [1.926, 0.727, 18.483], [3.355, 3.583, 17.831], [5.071, 0.828, 18.545], [0.22, 0.48, 21.066], [1.803, 3.399, 20.659], [3.447, 0.595, 21.774], [5.004, 3.496, 20.623]]}}], "notes_on_the_results": {"notes": ["in cell 1 one or more of the contact's atoms have at least four O neighbours, as in their oxide, which the mixed layer's thickness can miss; the barrier is that of this reacted interface", "in cell 1 the two interfaces together hold much more O than the semiconductor's formula gives, as the search could add and remove atoms; a real contact with less O to draw on could have another barrier", "at electron barriers under 0.37 eV the Fermi level is inside r²SCAN's own conduction band, whose electrons may hold the barrier up", "in its cell the two crystals have mixed, so the interface isn't abrupt: the barrier there is that of the mixed layer found, and not of the contact's own crystal and face, and the interface energy includes the heat of that reaction, as far as this thin cell and short search let it go", "the search could add or remove atoms at the chemical potentials given, as if from a reservoir, and the interface energy includes what that gained; had the two crystals been their only source, with pure elements left over, the same cells would give −4.97 J/m², or less if those elements reacted in turn"]}, "run_times": ["structure search with the learned potential PET-MAD (100 atoms): 456 s on 16 vCPUs (AMD EPYC).", "r²SCAN relaxation in our DFT code (100 atoms): 190 s on 16 vCPUs (Intel Xeon).", "r²SCAN single point in our DFT code (100 atoms): 1,048 s on 16 vCPUs (Intel Xeon)."]}